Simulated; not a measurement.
{"material": "amorphous Ge₈₂Zn₁₃Si₅ oxide", "family": "optical oxide films and glasses", "design": {"base": "Ge", "second": "Zn", "second_percent": 13, "third": "Si", "third_percent": 5, "fourth": null, "fourth_percent": 0}, "nominal_atomic_percent": {"Ge": 28.57, "O": 65.16, "Si": 1.74, "Zn": 4.53}, "method": "One cell of this glass, which learned potentials quenched from the melt and DFT then relaxed. One cell's values scatter about the glass's. Springs kept the hot anions from pairing. So fast a quench leaves more disorder than a real glass has, and the composition may really crystallise or unmix. VASP then calculated the cells in r²SCAN+rVV10 at one k-point, without spin. A cell counts as relaxed if no force is over 0.15 eV/Å. A learned potential proposes how the ions follow a strain or a field, and directions in which it slides are pinned. That can leave one cell's modulus a fifth too high. The moduli are Voigt's averages, an upper bound. Neighbours are counted within 1.32 times the cation's usual distance to its three nearest anions, and their means are over the cations. The mean bond length averages each kind of bond's median. The formation energy is from the elements' crystals and molecules, whose runs had their own cutoff and k-meshes, with no correction. The electrons' responses are plain r²SCAN's. The spectrum is of independent electrons on a finer mesh, with the empty bands raised by HSE06's shift. Tauc's line is fitted where α is 30,000 to 200,000 per cm, and no gap is given where it ends well below the cells' lowest transitions. The index is at 633 nm, from ε∞ in a finite field, with that spectrum's dispersion.", "check_against_measurements": {"summary": "Against measurements on dense films and bulk glasses of oxides and oxynitrides, this method's mean error, and its root-mean-square error in a change, were: density 1% low and 5% (45 cases); Young's modulus 18% low and 21% (29 cases); index 1% high and 3% (34 cases); dielectric constant κ 3% low and 37% (76 cases); Tauc gap 13% low and 23% (31 cases, and 1 with no value). Over amorphous materials of all sorts, they were 1% high and 2% for 50 bond lengths, and 1% high and 13% for 53 coordination numbers. No formation energy or thermal conductivity was compared.", "properties": {"density": {"bar": "met", "least_change_taken_as_resolved": "12%"}, "Young's modulus": {"bar": "missed, with an error in a change of 21% (23% among films), against a bar of 11% and 64% for predicting no change", "least_change_taken_as_resolved": "26%"}, "refractive index": {"bar": "missed, with an error in a change of 4.1% among films, against a bar of 3.5% and 19% for predicting no change", "least_change_taken_as_resolved": "7%"}, "dielectric constant κ": {"bar": "missed, with an error in a change of 37% (45% among films), against a bar of 15% and 90% for predicting no change", "least_change_taken_as_resolved": "57%"}, "Tauc gap": {"bar": "missed, with an error in a change of 23%, against a bar of 9% and 39% for predicting no change", "least_change_taken_as_resolved": "26%"}, "mean bond length": {"bar": "missed, with an error in a change of 2.7% among films, against a bar of 2% and 22% for predicting no change", "least_change_taken_as_resolved": "4%"}, "mean coordination number": {"bar": "missed, with an error in a change of 13% (15% among films), against a bar of 10% and 69% for predicting no change", "least_change_taken_as_resolved": "17%"}}}, "atoms_in_the_cell": {"Ge": 28, "O": 65, "Si": 2, "Zn": 5}, "density_g_per_cm3": 3.819, "youngs_modulus_gpa": 45.583, "mean_coordination": 4.143, "mean_bond_length_angstrom": 1.787, "formation_energy_ev_per_atom": -1.765, "static_dielectric_constant": 6.299, "refractive_index": 1.666, "tauc_gap_ev": 4.409, "bulk_modulus_gpa": 27.363, "shear_modulus_gpa": 18.646, "electronic_dielectric_constant": 2.714, "hse06_gap_between_levels_at_gamma_ev": 4.23, "failures": [], "structure_from_the_learned_potential": {"cubic_cell_side_angstrom": 11.607, "positions_angstrom": {"Ge": [[5.318, 6.321, 9.218], [10.48, 8.607, 5.29], [7.771, 0.884, 7.794], [0.461, 2.433, 9.514], [5.83, 9.54, 2.146], [3.933, 11.577, 3.71], [2.516, 4.89, 10.074], [1.401, 1.104, 0.651], [10.734, 0.679, 7.258], [1.048, 10.777, 5.322], [1.762, 7.676, 9.138], [5.534, 7.672, 4.898], [3.509, 9.047, 11.53], [9.095, 9.627, 7.431], [1.246, 6.027, 1.288], [7.658, 6.911, 7.388], [6.079, 5.203, 3.063], [10.508, 11.003, 1.419], [3.732, 3.04, 3.752], [8.906, 5.952, 4.736], [6.682, 7.142, 0.456], [0.41, 8.697, 11.521], [6.561, 1.885, 10.644], [7.856, 4.352, 0.598], [4.98, 1.461, 6.14], [3.912, 0.313, 10.585], [9.345, 3.319, 2.854], [2.977, 11.288, 7.769]], "O": [[9.061, 9.746, 5.477], [4.082, 8.373, 5.615], [6.722, 7.728, 6.15], [9.935, 7.31, 4.247], [5.103, 0.097, 5.027], [5.702, 6.103, 1.545], [1.995, 3.264, 9.661], [1.511, 10.736, 6.993], [10.544, 3.146, 9.869], [1.427, 2.686, 1.346], [0.143, 7.035, 0.383], [7.37, 4.093, 2.312], [10.509, 8.442, 7.004], [4.145, 9.988, 7.696], [4.689, 7.369, 7.986], [4.215, 5.017, 9.601], [2.244, 8.14, 7.536], [7.668, 10.772, 7.558], [2.139, 6.959, 2.392], [4.844, 6.309, 4.018], [7.099, 8.689, 1.121], [9.428, 0.57, 0.686], [3.577, 1.172, 7.13], [6.96, 10.861, 2.611], [0.462, 8.649, 9.758], [6.461, 1.175, 0.565], [5.009, 1.482, 9.885], [6.268, 8.72, 3.705], [3.077, 0.789, 0.418], [0.346, 9.326, 4.655], [0.426, 1.616, 7.944], [4.711, 4.103, 2.805], [0.31, 4.85, 2.189], [4.565, 10.333, 10.97], [1.893, 9.502, 0.468], [4.553, 8.382, 1.183], [6.981, 3.622, 10.892], [4.542, 2.95, 5.313], [11.072, 2.604, 3.137], [7.287, 6.047, 4.08], [3.847, 1.516, 2.929], [8.619, 1.802, 3.344], [6.435, 1.725, 7.034], [10.289, 10.829, 8.099], [6.787, 5.781, 8.405], [2.618, 11.604, 9.434], [7.827, 1.378, 9.5], [9.872, 10.767, 3.033], [11.293, 0.37, 5.533], [10.618, 9.58, 0.428], [1.487, 5.954, 9.128], [5.828, 7.299, 10.563], [8.075, 6.053, 0.272], [9.224, 1.539, 6.998], [4.272, 10.351, 2.565], [3.135, 7.854, 10.281], [9.618, 4.514, 4.093], [9.394, 3.52, 1.032], [2.383, 5.212, 0.179], [8.264, 8.283, 8.286], [0.421, 1.157, 10.796], [8.81, 5.926, 6.48], [0.508, 0.07, 1.744], [2.019, 3.476, 3.799], [2.279, 11.4, 4.313]], "Si": [[0.839, 3.396, 2.665], [3.814, 8.466, 7.213]], "Zn": [[8.068, 10.078, 3.897], [3.938, 6.804, 2.265], [9.888, 1.967, 11.141], [10.241, 0.861, 3.952], [7.764, 0.81, 1.836]]}}, "structure_relaxed_by_dft": {"cubic_cell_side_angstrom": 11.455, "positions_angstrom": {"Ge": [[5.278, 6.201, 9.079], [10.334, 8.54, 5.182], [7.703, 0.912, 7.74], [0.467, 2.399, 9.411], [5.728, 9.412, 2.095], [3.944, 11.392, 3.708], [2.522, 4.805, 10.019], [1.326, 1.024, 0.653], [10.64, 0.691, 7.172], [1.048, 10.637, 5.223], [1.691, 7.513, 8.92], [5.569, 7.527, 4.849], [3.455, 8.921, 11.295], [9.007, 9.517, 7.392], [1.195, 5.987, 1.331], [7.66, 6.796, 7.357], [6.012, 5.129, 3.016], [10.249, 10.822, 1.376], [3.717, 2.984, 3.681], [8.829, 5.851, 4.715], [6.653, 7.121, 0.401], [0.34, 8.575, 11.286], [6.42, 1.964, 10.501], [7.842, 4.375, 0.534], [4.927, 1.48, 6.114], [3.867, 0.338, 10.467], [9.206, 3.273, 2.795], [2.906, 11.137, 7.691]], "O": [[8.938, 9.692, 5.446], [4.125, 8.326, 5.493], [6.769, 7.668, 6.101], [9.738, 7.259, 4.141], [5.088, 0.071, 5.054], [5.706, 6.064, 1.504], [2.024, 3.152, 9.69], [1.45, 10.554, 6.915], [10.383, 3.12, 9.682], [1.392, 2.631, 1.302], [0.087, 6.924, 0.355], [7.362, 4.096, 2.259], [10.433, 8.358, 6.899], [4.069, 9.823, 7.651], [4.641, 7.173, 7.788], [4.218, 4.887, 9.531], [2.201, 7.95, 7.317], [7.557, 10.647, 7.541], [2.064, 6.933, 2.449], [4.772, 6.211, 3.965], [7.037, 8.694, 1.031], [9.177, 0.561, 0.669], [3.487, 1.186, 7.054], [6.716, 10.801, 2.644], [0.384, 8.493, 9.523], [6.218, 1.25, 0.567], [4.908, 1.521, 9.686], [6.303, 8.522, 3.596], [3.017, 0.713, 0.474], [0.356, 9.213, 4.493], [0.509, 1.618, 7.82], [4.666, 4.03, 2.678], [0.269, 4.775, 2.19], [4.559, 10.208, 10.807], [1.831, 9.381, 0.376], [4.489, 8.249, 1.108], [6.861, 3.692, 10.72], [4.525, 2.961, 5.25], [10.905, 2.504, 3.098], [7.155, 5.876, 4.177], [3.941, 1.459, 2.874], [8.428, 1.788, 3.326], [6.363, 1.793, 7.031], [10.17, 10.734, 8.086], [6.758, 5.629, 8.309], [2.539, 11.437, 9.357], [7.78, 1.416, 9.465], [9.632, 10.544, 2.993], [11.132, 0.36, 5.445], [10.381, 9.455, 0.309], [1.465, 5.781, 9.002], [5.786, 7.267, 10.358], [8.083, 6.073, 0.219], [9.134, 1.573, 6.915], [4.133, 10.065, 2.643], [3.093, 7.731, 10.039], [9.562, 4.44, 4.051], [9.322, 3.458, 0.959], [2.419, 5.224, 0.261], [8.239, 8.161, 8.292], [0.338, 1.077, 10.649], [8.824, 5.811, 6.461], [0.409, 0.015, 1.754], [2.001, 3.383, 3.756], [2.272, 11.383, 4.295]], "Si": [[0.809, 3.314, 2.637], [3.777, 8.325, 7.075]], "Zn": [[7.865, 9.919, 3.881], [3.866, 6.735, 2.237], [9.626, 1.867, 10.852], [10.022, 0.801, 3.911], [7.528, 0.854, 1.827]]}}, "run_times": ["melt and quench on the learned potential PET-MAD-S 1.6 (with VASP's single points, to correct its pressure), 6 runs (98 to 101 atoms): 7,226 to 8,231 s each on 4 vCPUs (AMD EPYC).", "r²SCAN+rVV10 relaxation in VASP, 6 runs (98 to 101 atoms): 859 to 4,723 s each on 16 vCPUs (AMD EPYC, Intel Xeon).", "r²SCAN response to a field in VASP, 4 runs (98 to 101 atoms): 2,285 to 3,985 s each on 16 vCPUs (AMD EPYC, Intel Xeon).", "r²SCAN+rVV10 force constants in VASP, 4 runs (98 to 101 atoms): 1,073 to 2,053 s each on 16 vCPUs (AMD EPYC, Intel Xeon).", "r²SCAN+rVV10 elastic constants in VASP, 6 runs (98 to 101 atoms): 1,996 to 3,787 s each on 16 vCPUs (AMD EPYC, Intel Xeon).", "HSE06 levels in VASP, 4 runs (98 to 101 atoms): 355 to 480 s each on 16 vCPUs (AMD EPYC, Intel Xeon).", "r²SCAN optical spectrum in VASP, 4 runs (98 to 101 atoms): 829 to 1,125 s each on 16 vCPUs (AMD EPYC, Intel Xeon).", "r²SCAN response to a field in VASP (again, by damped steps, as the Born charges had missed their sum rule) (100 atoms): 3,002 s on 16 vCPUs (Intel Xeon)."]}